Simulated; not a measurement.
{"formula": "La4CoPt", "space_group": "C2/c", "property": "relaxed structure and formation energy", "method": {"name": "r²SCAN", "program": "dft", "known_error": "On alloys and other crystals with few anions or none in our tests, it missed measured formation enthalpies by 0.05 eV per atom and volumes by 1.5% on average. Its competing phases and elements may have used any of our builds. Put on one zero, their energies agreed within 0.13 meV per atom in nine of ten, but about one magnetic run in fifty ended in another state."}, "notes": ["A learned potential took the relaxation's first steps, and DFT finished it. No distortion of lower symmetry was looked for, except any that an order of spins or orbitals brings, so the crystal may be unstable against one.", "The values with spin–orbit coupling rest on a further run, with no atom moved. All the others leave it out.", "The hull is built from a list of measured and predicted phases of these elements, in the same method. Most of those were relaxed by a learned potential and then loosely by DFT, which in a few left the potential's cell as it was.", "In our tests the cohesive energies of 22 transition metals missed by 0.4 eV per atom on average, and a compound carries its elements' errors in proportion.", "The states at the Fermi level are averaged over about 0.1 eV.", "A label such as La1 counts that element's sites, in the structure's order.", "The formation energy is relative to double hcp La, ferromagnetic fcc Co (lower in r²SCAN than its usual form) and fcc Pt.", "Our list of phases has no other structure of this formula, so none was compared.", "r²SCAN puts the magnetic metals Cr, Fe and Co too low in energy beside many of their compounds, so one that has been made can seem unstable, most of all where that element is among its competing phases. In our tests, the formation energies of CoSb, Co₂P, Zr₂Co, HfCo₂, FeGe, FeSi and Cr₃Si lay about 0.1 to 0.2 eV per atom above measured ones, but those of Pt's alloys with Cr or Fe (CrPt₃, FePt, FePt₃ and Fe₃Pt) lay about as far below."], "structure": {"cell": {"a": 14.82, "b": 7.071, "c": 7.248, "beta": 109.53}, "sites": [["La", "8f", 0.1246, 0.0482, 0.0349], ["La", "8f", 0.1302, 0.4577, 0.644], ["Co", "4c", 0.25, 0.25, 0], ["Pt", "4e", 0, 0.264, 0.25]], "relaxed_in": "r²SCAN", "before_relaxation": {"source": "a calculated one from the Alexandria database", "space_group": "C2/c", "cell": {"a": 14.925, "b": 7.098, "c": 7.268, "beta": 110.6}, "sites": [["La", "8f", 0.1207, 0.0475, 0.0238], ["La", "8f", 0.132, 0.4567, 0.6427], ["Co", "4c", 0.25, 0.25, 0], ["Pt", "4e", 0, 0.2686, 0.25]]}}, "values": {"formation_energy_eV_per_atom": -0.442, "energy_above_hull_meV_per_atom": 54, "cohesive_energy_eV_per_atom": 4.8, "band_gap_eV": 0.0, "states_at_fermi_level_per_eV_per_atom": 0.74, "unenhanced_sommerfeld_coefficient_mJ_per_K2_per_mol_of_atoms": 1.75, "density_g_per_cm3": 7.51, "volume_Å3_per_atom": 29.83, "magnetic_order": "none", "formation_energy_with_spin_orbit_eV_per_atom": -0.436, "band_gap_with_spin_orbit_eV": 0.0, "states_at_fermi_level_with_spin_orbit_per_eV_per_atom": 0.73, "dimensions_of_bonding": 3, "is_polar": false, "nearest_neighbours_Å": {"La–Co": 2.42, "La–Pt": 3.03}, "neighbours": {"La1": "1 Co at 2.42 Å, 2 Pt at 3.16 and 3.18 Å and 6 La at 3.58 to 3.69 Å", "La2": "2 Co at 2.98 and 3.12 Å, 2 Pt at 3.03 and 3.17 Å and 6 La at 3.58 to 3.77 Å", "Co": "6 La (2 at 2.42, 2 at 2.98 and 2 at 3.12 Å, the nearest two 180° apart)", "Pt": "8 La at 3.03 to 3.18 Å"}, "lowest_mixture_of_other_formulas": [{"formula": "La7Pt3", "space_group": "P6_3mc", "share_of_atoms": 0.556, "formation_energy_eV_per_atom": -0.844, "structure_is_from": "the Materials Project"}, {"formula": "LaCo", "space_group": "P6_3/mmc", "share_of_atoms": 0.259, "formation_energy_eV_per_atom": -0.07, "structure_is_from": "our own calculations"}, {"formula": "La4Co", "space_group": "I4_1/amd", "share_of_atoms": 0.185, "formation_energy_eV_per_atom": -0.05, "structure_is_from": "Alexandria"}], "energy_above_that_mixture_meV_per_atom": 54}, "notes_on_the_results": {"notes": ["No lower state came from starting with parallel spins."]}, "run_times": {"relaxation_and_ground_state": ["The learned potential PET-OMat, first guess at the structure, which DFT may not use (12 atoms): 8 s on 4 vCPUs (AMD EPYC).", "r²SCAN single point, 2 runs (12 atoms): 21 s (96 k-points, light settings) and 48 s (30 k-points, spin-polarised) on 4 vCPUs (AMD EPYC).", "r²SCAN single point, 3 runs (12 atoms): from 16 s to 20 s (both of those: 96 k-points, spin-polarised, light settings) on 16 vCPUs (AMD EPYC), summing to 55 s.", "r²SCAN relaxation (12 atoms, 120 k-points, 7 steps): 30 s on 16 vCPUs (AMD EPYC).", "r²SCAN single point with band energies (12 atoms, 147 k-points, bands at 220 k-points): 40 s on 16 vCPUs (AMD EPYC).", "r²SCAN single point with density of states (12 atoms, 48 k-points, 384-point k-mesh for the density of states): 22 s on 16 vCPUs (AMD EPYC).", "r²SCAN+SOC single point with density of states (12 atoms, 48 k-points, 384-point k-mesh for the density of states): 87 s on 16 vCPUs (AMD EPYC).", "Together these used 68 vCPU-minutes."]}}